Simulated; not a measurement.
{"formula": "Ni3Al", "space_group": "Pm-3m", "property": "sound speeds, the Debye temperature, and rough estimates of the thermal conductivity", "method": {"name": "Christoffel's equation for sound, starting from the crystal as relaxed in r²SCAN", "program": "VASP 6.6.1", "run_in": "r²SCAN", "by_quantity": ["Debye temperature, longitudinal speed of sound, transverse speed of sound: r²SCAN, from the elastic constants"], "in_general": "The elastic constants, from strained cells in the ground state's own method, give the speeds and the Debye temperature. Cahill's model gives the conductivity of a glass, and Slack's formula a rough one for the crystal, with no scattering calculated and the anharmonicity guessed from Poisson's ratio. In our test on 51 measured crystals, with r²SCAN's elastic constants, Slack's was typically off by a factor of 2.6, either way. The ground state's own program gives the stresses. Our own scripts fit the elastic constants to them, and apply the published formulas."}, "structure": {"cell": {"a": 3.524}, "sites": [["Ni", "3c", 0, 0.5, 0.5], ["Al", "1a", 0, 0, 0]], "relaxed_in": "r²SCAN", "starting_structure": "a calculated one from the Materials Project"}, "values": {"longitudinal_sound_speed_of_a_polycrystal_in_km/s": 6.61, "shear_sound_speed_of_a_polycrystal_in_km/s": 3.62, "Debye_mean_of_the_sound_speeds_in_km/s": 3.96, "highest_sound_speed_in_any_direction_in_km/s": 7.29, "lowest_sound_speed_in_any_direction_in_km/s": 2.63, "acoustic_impedance_of_a_polycrystal_in_MRayl": 51.0, "Debye_temperature_from_the_elastic_constants_in_K": 531, "least_lattice_thermal_conductivity_at_300_K_by_Cahill's_model_in_W/(m_K)": 1.27, "lattice_thermal_conductivity_at_300_K_by_Slack's_formula_in_W/(m_K)": null}, "notes_on_the_results": {"notes": ["Sound, from the elastic constants by VASP's r²SCAN: in a polycrystal 6.61 km/s lengthwise and 3.62 in shear, from a bulk modulus of 202 GPa, a shear modulus of 101 GPa and a density of 7.71 g/cm³. Its acoustic impedance is 51.0 MRayl.", "The three waves' speeds in km/s are 5.95, 4.49 and 4.49 along a. Over all directions they range from 2.63 to 7.29.", "Debye temperature: 531 K, from a mean speed of 3.96 km/s, which is over the single crystal's directions and weights the slowest waves most.", "Cahill's model gives 1.27 W/(m K) at 300 K for the conductivity that its lattice would have as a glass, which is roughly the least that it could have.", "In r²SCAN it is a metal, whose electrons carry and scatter heat, so Slack's estimate is left out."]}, "run_times": {"this_calculation": ["The learned potential PET-OMat, finite-difference Hessian to precondition DFT's relaxation, 3 runs (4 atoms): 1 s each on 4 vCPUs (AMD EPYC), summing to 3 s.", "VASP, r²SCAN relaxation in a fixed cell for the elastic constants, 2 runs (4 atoms, 21×21×21 k-mesh, spin-polarised, 1 step): 18 to 20 min each on 32 vCPUs (AMD EPYC).", "VASP, r²SCAN relaxation in a fixed cell for the elastic constants (4 atoms, 21×21×21 k-mesh, spin-polarised, 1 step): 4.5 min on 16 vCPUs (AMD EPYC).", "Together these used 21 vCPU-hours."]}}